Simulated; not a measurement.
{"formula": "K3YI6", "space_group": "R-3", "property": "Bader charges", "method": {"name": "r²SCAN+rVV10, with Bader's analysis of the density", "program": "our DFT code", "known_error": "In our tests on over 100 crystals, our DFT code's and VASP's mean charges of an element differed by 0.01 e in the median, and by about 0.3 e at most, in perchlorates, where our DFT code's match a calculation with all the electrons."}, "notes": ["A Bader charge is not an oxidation state: in a salt it's usually smaller, and in an alloy it also counts how the atoms share the space.", "Our own script averages the atoms' charges, and gives any maximum of the density on a bond between two like atoms of a non-metal or metalloid to those atoms.", "The values leave out spin–orbit coupling.", "The remaining notes are on the crystal's structure and ground state.", "The gap of a halide in r²SCAN+rVV10 is typically 25 to 35% too narrow, by our tests.", "With spin–orbit coupling a gap in r²SCAN+rVV10 is usually too narrow, so it needn't be nearer the real one than the gap without."], "structure": {"cell": {"a": 8.758, "c": 20.819}, "sites": [["K", "3a", 0, 0, 0], ["K", "6c", 0, 0, 0.2873], ["Y", "3b", 0, 0, 0.5], ["I", "18f", 0.0358, 0.2983, 0.5837]], "relaxed_in": "r²SCAN+rVV10", "starting_structure": "a calculated one from the Alexandria database"}, "values": {"mean_charges_e": {"K": 0.84, "Y": 1.99, "I": -0.75}, "mean_basin_volumes_Å3": {"K": 23.0, "Y": 15.8, "I": 57.5}}, "ground_state": {"method": "r²SCAN+rVV10", "program": "our DFT code", "energy_above_hull_meV_per_atom": 32, "magnetic_order": "none"}, "notes_on_the_results": {"notes": ["The basins leave out 7% of the cell, where the density is under 0.001 electrons per bohr³.", "The remaining notes are on the crystal's structure and ground state.", "Another structure of this formula, one from Alexandria in space group P2_1/c, lies 27 meV per atom below the crystal."]}, "run_times": {"this_property": ["Our DFT code, r²SCAN+rVV10 single point with Bader charges (10 atoms, 98 k-points): 32 s on 4 vCPUs (Intel Xeon)."]}}